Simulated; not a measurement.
{"formula": "AgRhS2", "space_group": "P2_1/m", "property": "Seebeck coefficient against doping and temperature", "of": {"carriers": "holes"}, "method": {"name": "Boltzmann equation at a constant relaxation time, on r²SCAN's bands with spin–orbit coupling", "program": "The DFT code and BoltzTraP2 26.3.1", "known_error": "In our tests on 18 doped crystals with gaps under 1 eV in r²SCAN, it missed 76 measured coefficients by 24 μV/K in the median, and nine in ten by under 100."}, "notes": ["BoltzTraP2 interpolated the bands from 605 k-points that symmetry leaves distinct, and misses further points near the edges by about 2 meV.", "Each mass is that of one parabolic band with as many holes and the same conductivity or Seebeck coefficient. Those are of the holes alone, and count the undoped crystal's own among them.", "The values without an axis are for grains of all orientations side by side. In so low a symmetry the axes are the conductivity's principal ones, which are found anew at each doping and temperature.", "While one sign of carrier conducts, the coefficient depends on how the relaxation time changes with energy, and not on its length. The second set of values has scattering in proportion to the density of states, which in doped crystals missed measurements by more, nearly always falling short, and sometimes had the wrong sign.", "Doping only moves the Fermi level in the static crystal's bands, which is crude at 10²¹ per cm³. Phonon drag and polarons are left out, and whether the crystal can be so doped or so heated isn't calculated.", "The remaining notes are on the crystal's structure and ground state.", "r²SCAN puts Cu's and Ag's filled d levels too high, so such a compound's gap is typically 0.6 to 1.1 eV too narrow, and can close."], "caution": "Some of these results are doubtful; see the notes after them.", "values": {"net_doping_per_cm3": [1e+18, 1e+19, 1e+20, 1e+21], "seebeck_coefficient_microvolt_per_K": {"300 K": [691, 493, 296, 115], "600 K": [749, 575, 377, 188], "900 K": [-285, 443, 425, 234]}, "seebeck_coefficient_with_scattering_by_density_of_states_microvolt_per_K": {"300 K": [654, 456, 262, 84], "600 K": [541, 528, 332, 141], "900 K": [-520, -135, 363, 186]}, "seebeck_coefficient_by_axis_microvolt_per_K": {"best conducting": {"300 K": [682, 484, 288, 108], "600 K": [738, 562, 365, 174], "900 K": [-283, 430, 407, 215]}, "second": {"300 K": [699, 501, 305, 129], "600 K": [764, 590, 393, 203], "900 K": [-277, 458, 438, 246]}, "third": {"300 K": [698, 500, 302, 111], "600 K": [748, 576, 378, 188], "900 K": [-296, 441, 434, 245]}}, "conductivity_over_relaxation_time_1e18_per_ohm_m_s": {"300 K": [0.019, 0.19, 1.8, 17], "600 K": [0.016, 0.16, 1.6, 15], "900 K": [0.13, 0.16, 1.4, 13]}, "conductivity_over_relaxation_time_by_axis_1e18_per_ohm_m_s": {"best conducting": {"300 K": [0.025, 0.25, 2.5, 21], "600 K": [0.02, 0.2, 2.0, 18], "900 K": [0.14, 0.19, 1.6, 15]}, "second": {"300 K": [0.016, 0.16, 1.6, 15], "600 K": [0.015, 0.15, 1.5, 15], "900 K": [0.12, 0.16, 1.4, 14]}, "third": {"300 K": [0.015, 0.15, 1.5, 14], "600 K": [0.013, 0.13, 1.3, 12], "900 K": [0.11, 0.13, 1.1, 11]}}, "undoped_seebeck_coefficient_microvolt_per_K": {"600 K": -537, "900 K": -387}, "undoped_seebeck_coefficient_with_scattering_by_density_of_states_microvolt_per_K": {"600 K": -755, "900 K": -516}, "undoped_seebeck_coefficient_by_axis_microvolt_per_K": {"best conducting": {"600 K": -516, "900 K": -385}, "second": {"600 K": -542, "900 K": -384}, "third": {"600 K": -560, "900 K": -394}}, "undoped_conductivity_over_relaxation_time_1e18_per_ohm_m_s": {"600 K": 0.0049, "900 K": 0.15}, "undoped_conductivity_over_relaxation_time_by_axis_1e18_per_ohm_m_s": {"best conducting": {"600 K": 0.0057, "900 K": 0.17}, "second": {"600 K": 0.0047, "900 K": 0.15}, "third": {"600 K": 0.0043, "900 K": 0.13}}, "undoped_carriers_of_each_sign_per_cm3": {"600 K": 5.1e+16, "900 K": 1.7e+18}, "fermi_level_below_the_valence_band_top_eV": {"300 K": [-0.15, -0.09, -0.03, 0.06], "600 K": [-0.35, -0.23, -0.11, 0.03], "900 K": [-0.51, -0.39, -0.21, -0.02]}, "conductivity_mass_in_electron_masses": {"300 K": [1.5, 1.5, 1.5, 1.7], "600 K": [1.8, 1.8, 1.8, 1.9], "900 K": [2.1, 2.1, 2.1, 2.2]}, "seebeck_mass_in_electron_masses": {"300 K": [4.6, 4.6, 4.6, 4.3], "600 K": [4.4, 4.4, 4.4, 4.3], "900 K": [4.3, 4.3, 4.3, 4.3]}, "highest_power_factor_over_relaxation_time_1e10_W_per_m_K2_s": {"300 K": 24, "600 K": 52, "900 K": 71}, "doping_at_that_power_factor_per_cm3": {"300 K": 6e+20, "600 K": 1e+21, "900 K": 1e+21}, "seebeck_coefficient_at_that_power_factor_microvolt_per_K": {"300 K": 156, "600 K": 188, "900 K": 234}, "gap_of_these_bands_eV": 0.89}, "structure": {"cell": {"a": 6.127, "b": 3.534, "c": 7.43, "beta": 105.97}, "sites": [["Ag", "2e", 0.2211, 0.25, 0.001], ["Rh", "2e", 0.7501, 0.25, 0.4971], ["S", "2e", 0.1362, 0.25, 0.6691], ["S", "2e", 0.3576, 0.25, 0.333]], "relaxed_in": "r²SCAN", "starting_structure": "a calculated one from the Open Quantum Materials Database"}, "ground_state": {"method": "r²SCAN", "program": "dft", "energy_above_hull_meV_per_atom": 0, "magnetic_order": "none"}, "notes_on_the_results": {"notes": ["The undoped crystal's own electrons and holes change the coefficient by 10 μV/K or more up to 10¹⁸ per cm³ at 600 K and up to 10¹⁹ at 900 K, and the second set's often at heavier doping and lower temperature too. Those values, of which some even have their sign reversed, hang on the gap, and on giving electrons and holes the same relaxation time. r²SCAN usually makes a gap too narrow. HSE06 gives these bands a gap of 1.62 eV.", "The bands have a gap of 0.89 eV, against a gap of 0.90 eV without spin–orbit coupling.", "Within 0.3 eV of their top, the valence bands have maxima at a point near k = (0.15, 0.16, −0.5) (one valley), at a point near k = (0.32, 0.03, −0.58) (2 valleys, 0.14 eV lower), at the zone-boundary point k = (0.5, 0, −0.5) (one valley, 0.19 eV lower), at a point near k = (0.5, 0.13, 0) (2 valleys, 0.20 eV lower) and further off at other points. Here k is in the reciprocal axes of the conventional cell. Valleys with a barrier of under 15 meV between them count as one.", "The undoped values hang on the gap, and the coefficient above all on the assumption that electrons and holes have the same relaxation time. At 600 K they hold only for a perfect crystal, since a real one's defects can outnumber so few carriers. At 300 K the gap is too wide for the sums to give them.", "The highest power factor is sought among the dopings of 10¹⁷ to 10²¹ per cm³ that give the coefficient the carriers' own sign, and leave the Fermi level within 0.5 eV of the gap. At 600 and 900 K it is still rising at one of those limits."]}, "run_times": {"this_property": ["r²SCAN+SOC single point with band energies, 3 runs (8 atoms, 60 k-points): from 20 s (bands at 74 k-points) to 59 s (bands at 302 k-points) on 16 vCPUs (Intel Xeon), summing to 2.1 min.", "BoltzTraP2, band interpolation and Boltzmann transport (8 atoms, 8 bands, 605 irreducible k-points): 10 s on 4 vCPUs (AMD EPYC).", "BoltzTraP2, band interpolation and search for valleys (8 atoms, 8 bands, 605 irreducible k-points): 5 s on 4 vCPUs (AMD EPYC).", "Together these used 35 vCPU-minutes."]}}